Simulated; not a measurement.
{"formula": "ZnB12O14(OH)10", "space_group": "P2_1/c", "property": "the gap and the moments in a hybrid functional", "method": {"name": "a hybrid functional, starting from the crystal as relaxed in r²SCAN+rVV10", "program": "dft", "settings": {"hybrid": "PBE0"}, "run_in": "PBE0", "as_run": ["The DFT code calculated the crystal as relaxed in r²SCAN+rVV10, with no atom moved, in PBE0, which has 25% exact exchange at every range, with the rest of exchange and correlation from PBE."], "in_general": "Bands and any moments are made self-consistent in the hybrid from the ground state's magnetic order, with atoms held and without spin–orbit coupling. The less a crystal screens, the more exact exchange it needs. In our tests against 125 nonmagnetic solids' measured gaps, HSE06 was mostly nearer where PBE0 gave under 5 eV, which averaged 0.5 too wide. PBE0 was nearer above. Beyond 6.5 eV both fell short. The DFT code gives the levels and the moments, and our own scripts find the band edges among them."}, "notes": ["The DFT code calculated the crystal as relaxed in r²SCAN+rVV10, with no atom moved, in PBE0, which has 25% exact exchange at every range, with the rest of exchange and correlation from PBE."], "structure": {"cell": {"a": 11.416, "b": 8.519, "c": 8.615, "beta": 102.65}, "sites": [["Zn", "2a", 0, 0, 0], ["H", "4e", 0.1827, 0.117, 0.3492], ["H", "4e", 0.2093, 0.6421, 0.5066], ["H", "4e", 0.2659, 0.5925, 0.0693], ["H", "4e", 0.3235, 0.2252, 0.7043], ["H", "4e", 0.41, 0.0988, 0.9317], ["B", "4e", 0.0201, 0.247, 0.7511], ["B", "4e", 0.0861, 0.5184, 0.2037], ["B", "4e", 0.1471, 0.2039, 0.557], ["B", "4e", 0.2825, 0.0396, 0.14], ["B", "4e", 0.3512, 0.6011, 0.897], ["B", "4e", 0.4745, 0.5987, 0.7077], ["O", "4e", 0.0106, 0.0775, 0.7678], ["O", "4e", 0.0495, 0.2133, 0.1], ["O", "4e", 0.0842, 0.6762, 0.222], ["O", "4e", 0.1309, 0.202, 0.3812], ["O", "4e", 0.1606, 0.455, 0.116], ["O", "4e", 0.1864, 0.5353, 0.5252], ["O", "4e", 0.2653, 0.2142, 0.1194], ["O", "4e", 0.2751, 0.0033, 0.3042], ["O", "4e", 0.3293, 0.6539, 0.0373], ["O", "4e", 0.3985, 0.0006, 0.1103], ["O", "4e", 0.4196, 0.1422, 0.8295], ["O", "4e", 0.4514, 0.8464, 0.3483]], "relaxed_in": "r²SCAN+rVV10", "starting_structure": "a measured one from the Crystallography Open Database"}, "values": {"band_gap_by_PBE0_in_eV": 8.7}, "notes_on_the_results": {"notes": ["Band gap (PBE0): 8.70 eV, direct, at Γ. The valence bands are as high at the zone-boundary point k = (0.5, 0, 0), to within 0.01 eV. r²SCAN+rVV10's own gap is 6.39 eV, and direct. Here k is in the reciprocal axes of the conventional cell."]}, "run_times": {"this_calculation": ["PBE0 single point with band energies (94 atoms, 8 k-points, bands at 4 k-points): 47 s on 32 vCPUs (AMD EPYC)."]}}